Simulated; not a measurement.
{"layers_of": "Me-amd", "formula": "C4H9N2", "series": "Only the coverage changes.", "abbreviations": {"Me-amd": "N,N'-dimethylacetamidinate, C4H9N2"}, "face": "IrSi(011)", "about": "Part of a network of reactions for the thermal atomic layer deposition of IrSi on itself. The slab was cut from the crystal at rev-vdW-DF2's lattice (a = 5.556, b = 3.295, c = 6.265 Å), and is 7.4 Å thick, with its lowest 50% of atoms held and Si outermost. In rev-vdW-DF2 it had the lowest surface energy, by only 1 to 3%, of 38 endings of 9 low-index faces that aren't polar, each in its smallest cell, at chemical potentials midway between those of the film's equilibria with its two neighbouring solids. In rev-vdW-DF2's tests of this slab with Cl, CO and an adatom, a finer k-mesh than the energies' moved an energy of adsorption by up to 0.03 eV (1.6%), and more held layers by 0.07 eV (4.1%), where the percentages are of those energies' mean size.", "method": "Plane-wave PAW DFT in our DFT code. rev-vdW-DF2 made the structures and vibrations, from starts that learned potentials proposed, and r²SCAN+rVV10, optB88-vdW and RPBE are single points on those structures. optB88-vdW is close kin to rev-vdW-DF2, so their agreement shows little. RPBE has no dispersion, so it binds large fragments too weakly, to the slab and to each other. A star marks what is adsorbed. Energies are electronic, with no zero-point energy unless they say so. PET-MAD ran with D3 dispersion. The slab is Ir48Si48, with its lowest 48 atoms held, in a cell of 1.57 nm² by 27.5 Å, with a dipole correction. Its k-mesh is 2×2 shifted for structures and 2×2 shifted for energies, which are extrapolated from a Gaussian smearing of 0.2 eV. Each energy had a search for lower electronic states. rev-vdW-DF2's also tested for a magnet, and the other methods have spin only where it found one. Each layer is the lowest that was found with every copy whole and touching the slab, and with no atom of the slab over about 1.8 Å from its site. It has to repeat with the cell, so an order that doesn't fit is missed. Copies may not come within bonding distance, of about 1.25 single bonds, except by metal, Si or B atoms, or as bare P. Nothing here tests a layer against breaking up, or against a compound of the film. The cell holds only a few copies, and some counts can't pack evenly in it. So where the binding jumps, and by how much, depends on the cell as well as on the ligand. ", "known_errors": ["Against 9 binding energies of H, O and small molecules on Ru, Rh and Ir, derived from measurements, the mean absolute error was 0.33 eV (29% of the mean size) in rev-vdW-DF2, 0.49 (43%) in r²SCAN+rVV10, 0.33 (29%) in optB88-vdW and 0.29 (25%) in RPBE. In rev-vdW-DF2, all of them were too strong. RPBE's error is mostly that of NH₃ and two alkanes, which it binds too weakly or not at all. In rev-vdW-DF2, 7 differences between them of over 0.2 eV (0.61 on average) were 25% off, and 100% had the right sign. So rev-vdW-DF2 missed our pass mark (0.2 eV and 25%, with differences under 50% off and 85% right in sign). Trends between faces are barely tested. No measured case had a halogen, a precursor or a large ligand, or was on Mo or a compound.", "Against the 7 densest layers seen in vacuum on Ru and Rh, the mean absolute error was 0.10 of a layer (17% of the mean size) in rev-vdW-DF2, 0.14 (23%) in r²SCAN+rVV10, 0.10 (17%) in optB88-vdW and 0.08 (14%) in RPBE. Ours end where one more molecule binds by under 30 kT, partly at assumed temperatures, and Cl's and Br's were 56% and 31% too dense in rev-vdW-DF2, though slow sticking may limit the measured ones. Against 2 measured falls of binding with coverage on Ru, the mean absolute error was 0.18 eV (41% of the mean size) in rev-vdW-DF2, 0.15 (34%) in r²SCAN+rVV10, 0.18 (40%) in optB88-vdW and 0.07 (16%) in RPBE. So rev-vdW-DF2 met our pass mark (20% in the layers, and 0.2 eV and 50% in the falls). No measured case was of a large ligand, or on Mo or a compound.", "For 42 random fragments and faces, a search twice as long from another seed differed by 0.010 eV a copy on average over 216 counts (4% of their mean change with coverage), and 0.24 at worst, where no atom of the slab had moved by over 0.8 Å. Where one had, it was 0.037 eV a copy on average over 69 counts (11% of their mean change with coverage), and 0.23 at worst.", "In 54 random cases with no spin in the narrower cells, VASP's r²SCAN+rVV10 gave the changes in a copy's mean energy with coverage within 0.011 eV of this program's on average (2.4% of their mean size), and 0.05 eV at worst."], "search": "At each count the learned potential PET-MAD began 80 to 96 relaxations, of ordered and random arrangements and of changes to the lowest. Another learned potential also ranked the lowest, with short anneals. DFT relaxed up to 5 of each count, and a lower one may exist.", "reaction": "4 CH4(g) + 2 NH3(g) → Me-amd* + 6.5 H2(g)", "how_to_read": "A further copy's energy is the mean for those added since the row before. Structures have z from the clean slab's highest atom, and leave out H. Distances between copies leave out H.", "clean_face_in_rev-vdW-DF2": {"sides_Å": [[13.18, 0.0], [-5.57, 11.94]], "repeats_of_its_smallest_cell": 4, "work_function_eV": 4.95, "highest_atoms_Å": "Si 3.93 8.14 -1.54; Si -0.75 11.13 -1.54; Si 8.62 5.16 -1.54; Si 0.13 2.17 -1.54; Si 5.28 11.49 -1.54; Si 6.16 2.53 -1.54; Si -3.21 8.50 -1.54; Si 1.47 5.52 -1.54; Ir 6.87 0.32 -0.82; Ir 2.18 3.30 -0.82; Ir 5.99 9.27 -0.82; Ir -2.50 6.29 -0.82; Ir 1.63 7.85 -0.82; Ir -3.06 10.84 -0.82; Ir 6.31 4.87 -0.82; Ir 11.00 1.88 -0.82; Ir 7.51 11.87 -0.60; Ir 8.39 2.92 -0.60; Ir -0.98 8.88 -0.60; Ir 3.71 5.90 -0.60; Ir 3.34 10.33 -0.60; Ir 4.22 1.38 -0.60; Ir 8.02 7.35 -0.60; Ir -0.47 4.36 -0.60; Si 1.00 10.04 0.00; Si 1.89 1.09 0.00; Si 5.69 7.06 0.00; Si 10.38 4.07 0.00; Si 9.12 0.68 0.00; Si 4.43 3.66 0.00; Si 8.24 9.63 0.00; Si -0.25 6.65 0.00"}, "layers": [{"copies": 1, "per_nm²": 0.6, "each_further_copy_eV": {"rev-vdW-DF2": 2.43, "r²SCAN+rVV10": 2.74, "optB88-vdW": 2.33, "RPBE": 4.25, "range": "1.92 eV, 65% of their mean size (0.41 eV without RPBE)", "signs": "agree"}, "in_rev-vdW-DF2": {"copies_by_their_bonds": {"N to 1 Si (×2)": 1}, "bonds_to_the_slab_Å": {"N–Si": "1.85"}, "mean_bader_charge_e": -0.83, "work_function_eV": 3.83, "largest_move_of_a_slab_atom_Å": 0.29, "structure_Å": "C 4.98 6.88 2.78; N 5.96 7.58 1.94; C 6.82 8.43 2.54; C 6.67 8.60 4.03; N 7.80 9.14 1.93; C 8.80 9.82 2.77"}}, {"copies": 2, "per_nm²": 1.3, "each_further_copy_eV": {"rev-vdW-DF2": 2.56, "r²SCAN+rVV10": 2.93, "optB88-vdW": 2.41, "RPBE": 4.41, "range": "2.00 eV, 65% of their mean size (0.52 eV without RPBE)", "signs": "agree"}, "mean_of_all_copies_eV": {"rev-vdW-DF2": 2.49, "r²SCAN+rVV10": 2.83, "optB88-vdW": 2.37, "RPBE": 4.33}, "in_rev-vdW-DF2": {"copies_by_their_bonds": {"N to 1 Si (×2)": 2}, "bonds_to_the_slab_Å": {"N–Si": "1.86"}, "to_the_nearest_other_copy_Å": "4.72", "mean_bader_charge_e": -0.86, "work_function_eV": 3.08, "largest_move_of_a_slab_atom_Å": 0.31, "structure_Å": "C 4.97 6.86 2.78; N 5.96 7.55 1.93; C 6.83 8.39 2.54; C 6.69 8.56 4.03; N 7.81 9.09 1.92; C 8.83 9.75 2.75; C 0.24 6.88 2.76; N -0.75 6.18 1.91; C -1.75 5.50 2.52; C -1.96 5.74 3.99; N -2.59 4.63 1.91; C -3.62 3.98 2.75"}}, {"copies": 3, "per_nm²": 1.9, "each_further_copy_eV": {"rev-vdW-DF2": 2.82, "r²SCAN+rVV10": 3.26, "optB88-vdW": 2.64, "RPBE": 4.82, "range": "2.18 eV, 64% of their mean size (0.62 eV without RPBE)", "signs": "agree"}, "mean_of_all_copies_eV": {"rev-vdW-DF2": 2.6, "r²SCAN+rVV10": 2.98, "optB88-vdW": 2.46, "RPBE": 4.49}, "in_rev-vdW-DF2": {"copies_by_their_bonds": {"N to 1 Si (×2)": 3}, "bonds_to_the_slab_Å": {"N–Si": "1.87 to 1.88"}, "to_the_nearest_other_copy_Å": "3.86 to 4.41", "mean_bader_charge_e": -0.89, "work_function_eV": 2.58, "largest_move_of_a_slab_atom_Å": 0.32, "structure_Å": "C -4.10 13.62 2.76; N -4.10 12.41 1.93; C -4.28 11.21 2.54; C -4.26 11.22 4.05; N -4.47 10.03 1.92; C -4.24 8.79 2.69; C 5.25 7.64 2.75; N 5.31 6.43 1.92; C 5.16 5.23 2.52; C 5.17 5.22 4.03; N 5.00 4.05 1.88; C 5.31 2.81 2.62; C 10.32 4.61 2.75; N 10.11 3.41 1.91; C 9.92 2.22 2.52; C 10.21 2.13 4.00; N 9.50 1.08 1.91; C 9.36 -0.13 2.74"}}, {"copies": 4, "per_nm²": 2.5, "each_further_copy_eV": {"rev-vdW-DF2": 2.81, "r²SCAN+rVV10": 3.28, "optB88-vdW": 2.59, "RPBE": 4.9, "range": "2.31 eV, 68% of their mean size (0.69 eV without RPBE)", "signs": "agree"}, "mean_of_all_copies_eV": {"rev-vdW-DF2": 2.65, "r²SCAN+rVV10": 3.05, "optB88-vdW": 2.49, "RPBE": 4.59}, "in_rev-vdW-DF2": {"copies_by_their_bonds": {"N to 1 Si (×2)": 4}, "bonds_to_the_slab_Å": {"N–Si": "1.88"}, "to_the_nearest_other_copy_Å": "3.80 to 3.93", "mean_bader_charge_e": -0.92, "work_function_eV": 2.23, "largest_move_of_a_slab_atom_Å": 0.32, "structure_Å": "C 5.24 7.64 2.74; N 5.27 6.42 1.92; C 5.10 5.23 2.53; C 5.09 5.23 4.04; N 4.93 4.05 1.89; C 5.20 2.81 2.65; C -4.14 13.61 2.74; N -4.10 12.40 1.92; C -4.28 11.20 2.53; C -4.29 11.20 4.04; N -4.43 10.02 1.89; C -4.15 8.79 2.65; C 9.87 4.63 2.74; N 9.97 3.41 1.92; C 9.89 2.21 2.52; C 10.16 2.14 4.01; N 9.62 1.04 1.90; C 9.78 -0.21 2.67; C 0.59 10.61 2.75; N 0.61 9.40 1.92; C 0.46 8.20 2.52; C 0.50 8.19 4.04; N 0.29 7.02 1.89; C 0.60 5.78 2.63"}}, {"copies": 5, "per_nm²": 3.2, "each_further_copy_eV": {"rev-vdW-DF2": 3.72, "r²SCAN+rVV10": 4.05, "optB88-vdW": 3.51, "RPBE": 7.27, "range": "3.76 eV, 81% of their mean size (0.54 eV without RPBE)", "signs": "agree"}, "mean_of_all_copies_eV": {"rev-vdW-DF2": 2.87, "r²SCAN+rVV10": 3.25, "optB88-vdW": 2.7, "RPBE": 5.13}, "in_rev-vdW-DF2": {"copies_by_their_bonds": {"N to 1 Si (×2)": 3, "N to 1 Ir; N to 1 Si": 2}, "bonds_to_the_slab_Å": {"N–Ir": "2.13 to 2.26", "N–Si": "1.82 to 1.91"}, "to_the_nearest_other_copy_Å": "3.06 to 3.25", "mean_bader_charge_e": -0.83, "work_function_eV": 2.15, "largest_move_of_a_slab_atom_Å": 0.34, "structure_Å": "C 1.04 13.74 2.18; N 1.15 12.41 1.58; C 1.30 11.39 2.41; C 1.34 11.62 3.90; N 1.37 10.14 1.91; C 1.84 9.04 2.73; C -4.80 8.83 2.76; N -4.74 10.03 1.92; C -4.62 11.23 2.53; C -4.73 11.26 4.04; N -4.40 12.41 1.90; C -4.85 13.63 2.58; C -1.69 9.98 2.40; N -1.34 8.71 1.76; C -0.94 7.71 2.52; C -1.10 7.70 4.02; N -0.39 6.61 1.94; C 0.18 5.53 2.73; C 3.63 3.31 2.79; N 4.39 4.25 1.96; C 4.75 5.42 2.54; C 4.54 5.53 4.04; N 5.22 6.52 1.91; C 5.31 7.75 2.70; C 9.78 4.61 2.69; N 10.00 3.41 1.88; C 9.98 2.20 2.47; C 10.10 2.19 3.98; N 9.85 1.03 1.82; C 10.33 -0.20 2.47"}}, {"copies": 6, "per_nm²": 3.8, "each_further_copy_eV": {"rev-vdW-DF2": 4.64, "r²SCAN+rVV10": 4.97, "optB88-vdW": 4.36, "RPBE": 8.11, "range": "3.75 eV, 68% of their mean size (0.61 eV without RPBE)", "signs": "agree"}, "mean_of_all_copies_eV": {"rev-vdW-DF2": 3.16, "r²SCAN+rVV10": 3.54, "optB88-vdW": 2.97, "RPBE": 5.63}, "in_rev-vdW-DF2": {"copies_by_their_bonds": {"N to 1 Ir; N to 1 Si": 3, "N to 1 Si (×2)": 2, "N to 1 Si": 1}, "bonds_to_the_slab_Å": {"N–Ir": "2.12 to 2.16", "N–Si": "1.81 to 1.92"}, "to_the_nearest_other_copy_Å": "2.80 to 2.95", "mean_bader_charge_e": -0.77, "work_function_eV": 2.24, "largest_move_of_a_slab_atom_Å": 0.42, "structure_Å": "C 1.99 4.80 2.11; N 1.91 3.48 1.52; C 1.84 2.48 2.36; C 1.70 2.73 3.84; N 1.89 1.22 1.90; C 2.07 0.11 2.82; C 9.67 8.53 2.35; N 8.45 9.28 2.07; C 7.69 9.63 3.16; C 8.31 9.46 4.54; N 6.47 10.04 3.00; C 5.64 10.31 4.15; C -0.42 10.25 2.46; N 0.84 10.63 1.82; C 1.64 11.45 2.52; C 1.42 11.52 4.02; N 2.61 12.23 1.99; C 3.12 13.27 2.89; C -1.11 6.51 2.85; N -0.09 6.95 1.92; C 1.07 7.48 2.37; C 1.32 7.58 3.86; N 2.00 7.85 1.51; C 3.24 8.35 2.08; C 11.94 0.78 2.20; N 11.44 2.02 1.66; C 11.00 2.99 2.45; C 11.17 3.00 3.95; N 10.32 4.02 1.90; C 9.36 4.80 2.68; C 6.17 7.11 2.84; N 5.70 6.05 1.95; C 5.54 4.83 2.48; C 5.95 4.61 3.92; N 5.03 3.76 1.82; C 5.05 2.45 2.48"}}, {"copies": 7, "per_nm²": 4.4, "each_further_copy_eV": {"rev-vdW-DF2": 6.07, "r²SCAN+rVV10": 6.54, "optB88-vdW": 5.86, "RPBE": 9.57, "range": "3.71 eV, 53% of their mean size (0.68 eV without RPBE)", "signs": "agree"}, "mean_of_all_copies_eV": {"rev-vdW-DF2": 3.58, "r²SCAN+rVV10": 3.97, "optB88-vdW": 3.39, "RPBE": 6.19}, "in_rev-vdW-DF2": {"copies_by_their_bonds": {"N to 1 Ir; N to 1 Si": 4, "N to 1 Si": 2, "N to 1 Si (×2)": 1}, "bonds_to_the_slab_Å": {"N–Ir": "2.15 to 2.21", "N–Si": "1.80 to 1.89"}, "to_the_nearest_other_copy_Å": "2.68 to 2.93", "mean_bader_charge_e": -0.74, "work_function_eV": 2.58, "largest_move_of_a_slab_atom_Å": 0.37, "structure_Å": "C -0.02 9.50 2.77; N 1.13 9.78 1.94; C 2.37 9.75 2.48; C 2.45 9.60 3.99; N 3.41 9.88 1.70; C 4.74 10.09 2.22; C 7.78 4.08 2.05; N 6.44 4.28 1.54; C 5.45 4.01 2.37; C 5.67 3.79 3.85; N 4.22 3.85 1.85; C 3.03 3.85 2.68; C -2.91 9.59 2.03; N -4.35 9.79 2.10; C -4.87 10.06 3.34; C -4.01 9.91 4.59; N -6.11 10.42 3.50; C -6.59 10.68 4.83; C 1.67 6.64 2.02; N 0.22 6.53 2.02; C -0.31 6.43 3.31; C 0.48 5.61 4.32; N -1.42 7.00 3.65; C -1.90 6.81 5.00; C 0.60 1.39 2.58; N 1.82 1.06 1.84; C 3.03 0.93 2.43; C 3.12 0.78 3.94; N 4.10 0.91 1.67; C 5.41 0.82 2.23; C 4.54 7.13 2.81; N 5.71 7.10 1.97; C 6.93 6.99 2.54; C 7.03 6.98 4.05; N 8.00 6.93 1.78; C 9.28 6.82 2.44; C 11.43 4.20 2.53; N 10.60 3.26 1.80; C 10.18 2.18 2.45; C 10.61 2.00 3.89; N 9.35 1.25 1.93; C 8.47 0.63 2.92"}}, {"copies": 8, "per_nm²": 5.1, "each_further_copy_eV": {"rev-vdW-DF2": 6.68, "r²SCAN+rVV10": 7.18, "optB88-vdW": 6.42, "RPBE": 9.87, "range": "3.45 eV, 46% of their mean size (0.76 eV without RPBE)", "signs": "agree"}, "mean_of_all_copies_eV": {"rev-vdW-DF2": 3.97, "r²SCAN+rVV10": 4.37, "optB88-vdW": 3.77, "RPBE": 6.65}, "in_rev-vdW-DF2": {"copies_by_their_bonds": {"N to 1 Si": 4, "N to 1 Ir; N to 1 Si": 4}, "bonds_to_the_slab_Å": {"N–Ir": "2.16 to 2.17", "N–Si": "1.81 to 1.87"}, "to_the_nearest_other_copy_Å": "2.67 to 2.70", "mean_bader_charge_e": -0.71, "work_function_eV": 2.91, "largest_move_of_a_slab_atom_Å": 0.32, "structure_Å": "C 6.43 3.83 1.89; N 4.99 3.72 2.00; C 4.50 3.60 3.28; C 5.48 3.41 4.44; N 3.24 3.74 3.53; C 2.79 3.73 4.91; C 10.19 9.80 1.94; N 8.75 9.70 2.02; C 8.24 9.62 3.31; C 9.21 9.54 4.49; N 6.97 9.69 3.54; C 6.50 9.69 4.91; C -0.16 9.76 2.64; N 1.06 9.80 1.87; C 2.29 9.71 2.42; C 2.48 9.52 3.90; N 3.34 9.74 1.62; C 4.65 9.73 2.23; C -3.87 3.52 2.79; N -2.74 3.83 1.94; C -1.49 3.82 2.47; C -1.32 3.71 3.96; N -0.45 3.83 1.67; C 0.86 3.80 2.29; C 11.06 0.84 1.99; N 9.62 0.71 2.04; C 9.11 0.61 3.32; C 10.09 0.47 4.49; N 7.85 0.70 3.57; C 7.40 0.67 4.94; C 1.77 6.81 1.86; N 0.33 6.75 1.99; C -0.16 6.67 3.28; C 0.81 6.56 4.45; N -1.43 6.77 3.52; C -1.88 6.81 4.89; C 4.65 6.48 2.80; N 5.77 6.79 1.94; C 7.02 6.76 2.45; C 7.21 6.63 3.94; N 8.06 6.78 1.65; C 9.37 6.77 2.25; C 0.72 0.82 2.67; N 1.94 0.88 1.89; C 3.16 0.78 2.44; C 3.34 0.59 3.93; N 4.21 0.79 1.65; C 5.52 0.75 2.27"}}], "denser_layers": "The search stopped once further copies bound over 3.5 eV more weakly than a lone one on PET-MAD. Beyond 6 in the cell further copies bind over 3.5 eV more weakly than a lone one in rev-vdW-DF2, so those rows are forced packings. A real layer may saturate well before that.", "whether_the_methods_agree_on_further_copies": {"margin_eV": 0.05, "on_each_member's_sign": {"agree": 8, "disagree": 0}, "on_each_pair's_order": {"agree": 27, "disagree": 1}}, "run_times": ["a search for a fragment's layers with the learned potential PET-MAD (216 atoms): 6,744 s on 16 vCPUs (AMD EPYC).", "anneals by molecular dynamics, and relaxations with a learned potential, and not DFT, 8 runs (111 to 216 atoms): 92 to 143 s each on one shared H100.", "relaxations with a learned potential, and not DFT, 8 runs (111 to 216 atoms): 2 to 4 s each on one shared H100.", "rev-vdW-DF2 relaxation of a slab in our DFT code, 32 runs (96 to 216 atoms): 55 to 761 s each on 16 vCPUs (AMD EPYC, Intel Xeon).", "rev-vdW-DF2 single point on a slab in our DFT code, with a search for lower electronic states, 10 runs (96 to 216 atoms): 26 to 760 s each on 16 vCPUs (AMD EPYC).", "r²SCAN+rVV10 single point on a slab in our DFT code, with a search for lower electronic states, 9 runs (96 to 216 atoms): 161 to 377 s each on 16 vCPUs (AMD EPYC).", "optB88-vdW single point on a slab in our DFT code, with a search for lower electronic states, 9 runs (96 to 216 atoms): 31 to 121 s each on 16 vCPUs (AMD EPYC).", "RPBE single point on a slab in our DFT code, with a search for lower electronic states, 9 runs (96 to 216 atoms): 26 to 94 s each on 16 vCPUs (AMD EPYC)."]}